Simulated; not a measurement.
{"formula": "Sr2Ir3ZnGe4", "space_group": "P-4m2", "property": "electric field gradients and quadrupole couplings", "method": {"name": "r²SCAN", "program": "dft", "known_error": "These runs use's own PAW data, which differ from the ground state's."}, "notes": ["The gradients are for atoms at rest. Vzz is the tensor's principal value of largest size. A coupling is the size of eQVzz/h, for the isotope's tabulated quadrupole moment Q (Stone, IAEA, INDC(NDS)-0833, 2021). A site's number counts its element's sites in the structure's order.", "Spin–orbit coupling is left out, which can move the gradients at and beside Ir. In our tests it moved some heavy elements' by next to nothing, and Bi's in Bi₂Se₃ by over half."], "caution": "Some of these results are doubtful; see the notes after them.", "structure": {"cell": {"a": 4.308, "c": 10.317}, "sites": [["Sr", "2g", 0, 0.5, 0.2538], ["Ir", "1a", 0, 0, 0], ["Ir", "2g", 0, 0.5, 0.6226], ["Zn", "1b", 0.5, 0.5, 0], ["Ge", "1c", 0.5, 0.5, 0.5], ["Ge", "1d", 0, 0, 0.5], ["Ge", "2g", 0, 0.5, 0.8655]], "relaxed_in": "r²SCAN", "starting_structure": "a calculated one from the Alexandria database"}, "values": {"sites": {"Sr": {"Vzz_1e21_V_per_m2": 2.97, "asymmetry": 0.64, "isotope": "87Sr", "quadrupole_coupling_size_MHz": 21.9, "highest_NQR_line_MHz": 3.52}, "Ir1": {"Vzz_1e21_V_per_m2": -0.77, "asymmetry": 0.0, "Vzz_axis": "along c", "isotope": "191Ir", "quadrupole_coupling_size_MHz": 15.2, "highest_NQR_line_MHz": 7.58}, "Ir2": {"Vzz_1e21_V_per_m2": -8.56, "asymmetry": 0.51, "Vzz_axis": "along c (towards a neighbouring Ge)", "isotope": "191Ir", "quadrupole_coupling_size_MHz": 169, "highest_NQR_line_MHz": 88.0}, "Zn": {"Vzz_1e21_V_per_m2": 1.56, "asymmetry": 0.0, "isotope": "67Zn", "quadrupole_coupling_size_MHz": 4.6, "highest_NQR_line_MHz": 1.38}, "Ge1": {"Vzz_1e21_V_per_m2": -5.58, "asymmetry": 0.0, "isotope": "73Ge", "quadrupole_coupling_size_MHz": 26.5, "highest_NQR_line_MHz": 4.41}, "Ge2": {"Vzz_1e21_V_per_m2": -5.69, "asymmetry": 0.0, "isotope": "73Ge", "quadrupole_coupling_size_MHz": 27.0, "highest_NQR_line_MHz": 4.49}, "Ge3": {"Vzz_1e21_V_per_m2": 2.97, "asymmetry": 0.24, "isotope": "73Ge", "quadrupole_coupling_size_MHz": 14.1, "highest_NQR_line_MHz": 2.33}}}, "ground_state": {"method": "r²SCAN", "program": "dft", "energy_above_hull_meV_per_atom": 106, "magnetic_order": "none"}, "notes_on_the_results": {"notes": ["At Ir1, a coarser mesh of k-points changes the gradient by 17%.", "By Löwdin's projections in the DFT code, Ir1's d orbitals hold 8.19 electrons, and dxy + dx²−y² − (dxz + dyz)/2 − dz² is −0.05, with z along the axis of Vzz; Ir2's d orbitals hold 8.14 electrons, and dxy + dx²−y² − (dxz + dyz)/2 − dz² is −0.03, with z along the axis of Vzz. These counts move charge from anions to cations, so they compare only between sites with like neighbours, and to about 0.03 electron. A positive imbalance makes Vzz more positive, but uneven p orbitals, which aren't counted, often outweigh it.", "The gradient at Ir1 and Ir2 is less sure than the known error says.", "At Sr, Zn, Ge1, Ge2 and Ge3, a coarser mesh of k-points may change the gradient by up to a quarter, or by 0.04 × 10²¹ V/m² where it is small."]}, "run_times": {"this_property": ["r²SCAN single point with electric field gradients (10 atoms, 2,048 k-points): 1.9 min on 4 vCPUs (Intel Xeon).", "r²SCAN single point with electric field gradients on a coarser k-mesh as a check (10 atoms, 968 k-points): 2.1 min on 4 vCPUs (Intel Xeon).", "r²SCAN single point (10 atoms, 486 k-points): 66 s on 4 vCPUs (Intel Xeon).", "Together these used 21 vCPU-minutes."]}}